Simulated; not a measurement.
{"formula": "PuI2Br", "space_group": "Immm", "property": "effective masses", "method": {"name": "r²SCAN+rVV10 without spin–orbit coupling or phonons, as the bare bands' conductivity masses, averaged over each edge's carriers at 300 K", "program": "The DFT code and BoltzTraP2 26.3.1"}, "notes": ["The layers lie in the ab plane.", "A carrier's mass is the harmonic mean over directions.", "The distance to the next band is the least at one k-point, among the states within 0.1 eV of the edge.", "A density-of-states mass is that of one band with both spins which would hold as many carriers.", "The moments are held in their order, which a real crystal may have lost at 300 K. Another order, even of nearly the same energy, can halve or double a heavy mass.", "Values are capped at 50 mₑ. A heavier mass is only rough, and the interpolation's noise can make it far too light.", "In reality an actinide's 5f bands are much changed by spin–orbit coupling and by correlation, which are left out, so the figures for any edge that is made of them are only a rough guide.", "Coordinates of k are in the reciprocal axes of the conventional cell.", "The remaining notes are on the crystal's structure and ground state.", "A partly filled 5f shell has several states in r²SCAN, and a calculation can end in one that is up to 0.1 eV per atom above the lowest, with another gap and another ranking of the magnetic orders.", "r²SCAN puts the filled 5f levels of plutonium too high and the empty ones too low, so the real gap may be much wider than r²SCAN's, as it was by 1.5 to 2 eV in our tests of three dioxides.", "With spin–orbit coupling a gap in r²SCAN+rVV10 is usually too narrow, so it needn't be nearer the real one than the gap without.", "r²SCAN+rVV10 can choose the wrong magnetic order, or give one to a crystal that really has none."], "caution": "Some of these results are doubtful; see the notes after them.", "structure": {"cell": {"a": 4.457, "b": 5.747, "c": 12.916}, "sites": [["Pu", "2a", 0, 0, 0], ["I", "4j", 0.5, 0, 0.166], ["Br", "2d", 0.5, 0, 0.5]], "relaxed_in": "r²SCAN+rVV10", "starting_structure": "a calculated one from the Alexandria database"}, "values": {"electron_mass_mₑ": 6.0, "electron_masses_by_direction_mₑ": {"along b": 2.8, "along a": 7.1, "along c": "over 50"}, "electron_mass_within_layers_mₑ": 4.0, "electron_density_of_states_mass_mₑ": 9.6, "effective_density_of_conduction_states_at_300_K_per_cm3": 7.4e+20, "conduction_bottom_at": "zone-boundary point k = (0.5, 0.5, 0)", "distance_to_the_next_conduction_band_of_its_spin_eV": 0.0, "distance_to_the_conduction_bottom_of_the_other_spin_eV": 1.7, "hole_mass_mₑ": 4.9, "hole_masses_by_direction_mₑ": {"along b": 2.2, "along a": 8.0, "along c": 35}, "hole_mass_within_layers_mₑ": 3.5, "hole_density_of_states_mass_mₑ": 2.2, "effective_density_of_valence_states_at_300_K_per_cm3": 8e+19, "valence_top_at": "Γ", "distance_to_the_next_valence_band_of_its_spin_eV": 0.07, "distance_to_the_valence_top_of_the_other_spin_eV": 0.95}, "ground_state": {"method": "r²SCAN+rVV10", "program": "dft", "energy_above_hull_meV_per_atom": 51, "magnetic_order": "ferromagnetic", "kind_of_order_is_decided_in_this_method": false}, "notes_on_the_results": {"notes": ["Electrons, whose edge lies at the zone-boundary point k = (0.5, 0.5, 0): 2.82 mₑ along b, 7.10 along a and 140 along c, with a harmonic mean of 5.97. Within the layers the mass runs from 2.82 mₑ along b to 7.10 along a, with a harmonic mean of 4.04. Their density-of-states mass, that of one band with both spins which would hold as many carriers as all their valleys do, is 9.57 mₑ. At the edge's own wavevector, the next band of its spin lies 0.02 eV higher. Among the states within 0.1 eV of the edge, that vertical distance falls to zero. The other spin's edge lies about 1.70 eV higher.", "HSE06 puts the conduction bottom near k = (0.33, 0.5, 0), so the electrons' masses may differ from these.", "The gap of these bands, 0.76 eV, is well under HSE06's, 2.38, so their edges may be other states than the real ones, or have other shapes.", "The remaining notes are on the crystal's structure and ground state.", "The crystal's relaxation moved far from the starting structure.", "The crystal's relaxation began in space group C2/m with 4 atoms in the primitive cell, and ended within 0.03 Å of the higher symmetry of space group Immm.", "The ground state's moments on plutonium are the spins alone, without the orbital moments that spin–orbit coupling brings. The real moments on plutonium, and their order, may be quite different, or they may vanish.", "The magnetic order is undecided, since the lowest states are too close to rank with confidence.", "The gap depends on the order: in r²SCAN+rVV10 and on the same k-points, another state, with opposed spins and no net moment, has a gap that is 0.05 eV wider."], "on_the_method": {"known_error": "We have no test on magnets or on bands as narrow as its electrons' and holes', whose masses depend strongly on the functional, and whose real carriers often hop as small polarons."}}, "run_times": {"this_property": ["r²SCAN+rVV10 single point with band energies, 6 runs (4 atoms, 336 k-points, spin-polarised): from 12 s (bands at 1 k-point) to 55 s (bands at 320 k-points) on 16 vCPUs, summing to 3.6 min.", "BoltzTraP2, band interpolation and Boltzmann transport (4 atoms, 6 bands, 415 irreducible k-points): 7 s on 4 vCPUs (AMD EPYC).", "Together these used 58 vCPU-minutes."]}}